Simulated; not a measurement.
{"pair": "Be–Zr", "atomic_numbers": [4, 40], "series": ["Short-range repulsion between Be and another atom", "Short-range repulsion between Zr and another atom"], "about": "The energy of two neutral atoms as they're pushed together, over that of the separate atoms in the same method. It sets how an ion scatters and slows in plasma etching, sputtering and implantation. Each value is that of the lowest electronic state found with the nuclei at rest. A real collision can be too fast to stay in that state, and can eject electrons, and in a solid the neighbours change the last few eV.", "method": "All-electron calculations in PySCF, spin-unrestricted, with scalar relativity (spin-free X2C), Gaussian nuclei, density fitting and no spin–orbit coupling. The basis is Dyall's uncontracted all-electron triple-zeta one, to which we added even-tempered diffuse functions, and d and f functions in its gaps. It has no counterpoise correction. Of the functionals, r²SCAN is the main one, and only ωB97M-V has a term for dispersion.", "search": "At each distance r²SCAN searched the spins and the numbers of filled σ, π, δ and φ orbitals, in the like double-zeta basis, with real orbitals and the symmetry C2v. It moved one electron at a time, tried the neighbouring distances' configurations and orbitals, and tried opposite spins on the two atoms. The other methods ranked up to twelve of its configurations within 2 eV of its lowest, in that basis. Its own lowest few and each of theirs were then run in the triple-zeta basis, where each method gives its lowest. They all start from r²SCAN's orbitals, so they can miss a state that it puts higher or lacks, as where Hartree–Fock would part the two spins further, or slide into another of the same symmetry. No solution's stability was tested, so one may be a saddle point, and too high. For each free atom, up to eight within 2 eV were run in every method. A d-block atom was also run from every high-spin filling of its s and d orbitals, and of their hybrids. Under about 100 eV, Hartree–Fock then made a like search of its own for the pair, and gives the lower of its two results. MP2 and CCSD(T) weren't run on that search's states.", "correlated_methods": "CCSD(T) is unrestricted MP2 in the triple-zeta basis, plus the difference between CCSD(T) and MP2 in the double-zeta one, without its highest empty orbitals. For the pair it's the lowest over the configurations that are lowest in r²SCAN, ωB97M-V or MP2. A run with an amplitude over 0.6 has broken down, and isn't counted, for the pair or for an atom. CCSD(T) also needs the same Hartree–Fock determinant in both bases. So under 100 eV it isn't given where a jump in the difference between their MP2 correlation energies suggests otherwise, as at about 0.2% of points. MP2 and CCSD(T) correlate the outer 34 of the 44 electrons, and are given only at distances where a gap still lies between those and the rest. In MP2 tests of four heavy pairs that freeze shallow shells, that raised the repulsion by up to 4% at 20 to 110 eV, and by up to 16% at a few eV.", "formulas": "ZBL, Kr–C and Molière aren't calculations of this pair. They're the general screened Coulomb formulas that simulators of sputtering and implantation use, with the last two on Firsov's screening length, as in SDTrimSP's manual (Mutzke et al., report IPP 2019-02).", "numerical_checks": "A sample of 89 pairs was searched again, about twice as widely. Atoms with open d shells are the hardest to search, and there is one such atom in 39 of those pairs, and two in 14. Of the sample's 1845 distances, the second search was over 0.05 eV lower at 5 (at worst by 0.08 eV, for Mg–La at 2.2 Å, or 4% of its energy of 2.11 eV), and the first at 4 (at worst by 0.12 eV, for Br–Zr at 2 Å, or 7.1% of its energy of -1.67 eV). At 24 test geometries of 12 pairs, a much finer grid, exact integrals on the same density, and dropping fewer nearly dependent functions each moved r²SCAN's repulsion by at most 0.004 eV, and at most 0.7%.", "lab_check": "This sort of pair hasn't been checked against measurements, which we have only for pairs of noble gases. Pairs of noble gases missed our check against 26 curves of 14 pairs, which were fitted to the scattering of fast beams between 1954 and 1974, and mostly come from one review (Leonas, Sov. Phys. Usp. 15, 266 (1973)). At the middles of those curves, from 0.4 to 78 eV, r²SCAN's closest approach is off by a mean 5.4% (the mark was 5%, the signed mean is +3.7% and the worst 13%), CCSD(T)'s by 5.4% and the ZBL formula's by 9.7%. In its changes between pairs, of a mean 0.61 Å, r²SCAN is off by 21% (the mark was a third), with the right sign in 219 of the 222 over 0.1 Å.", "doubts": ["CCSD(T) puts the free Zr atom's configuration that is lowest in r²SCAN 0.7 eV over another. So the two methods' curves end in unlike atoms, and r²SCAN's last few eV are less sure, as are the formulas' errors against them."], "free_atoms_in_r²SCAN": {"Be": {"spin": 0, "highest_filled_level_eV": -5.75}, "Zr": {"spin": 4, "highest_filled_level_eV": -3.19, "spin_in_other_methods": {"LDA": 2, "ωB97M-V": 2, "Hartree–Fock": 2, "MP2": 2, "CCSD(T)": 2}}}, "energies_eV": [{"distance_Å": 0.1, "r²SCAN": 10963.0, "LDA": 10957.0, "PBE0": 10961.6, "ωB97M-V": 10963.4, "Hartree–Fock": 10967.2, "MP2": 10962.9, "CCSD(T)": 10964.0, "ZBL": 11145.4, "Kr–C": 11131.2, "Molière": 10636.0}, {"distance_Å": 0.125, "r²SCAN": 7564.2, "LDA": 7558.5, "PBE0": 7562.8, "ωB97M-V": 7564.4, "Hartree–Fock": 7567.9, "MP2": 7563.7, "CCSD(T)": 7564.6, "ZBL": 7728.1, "Kr–C": 7696.4, "Molière": 7367.5}, {"distance_Å": 0.15, "r²SCAN": 5465.0, "LDA": 5459.9, "PBE0": 5463.8, "ωB97M-V": 5465.1, "Hartree–Fock": 5468.4, "MP2": 5464.2, "CCSD(T)": 5465.0, "ZBL": 5625.2, "Kr–C": 5598.1, "Molière": 5367.3}, {"distance_Å": 0.2, "r²SCAN": 3174.0, "LDA": 3169.1, "PBE0": 3173.1, "ωB97M-V": 3174.2, "Hartree–Fock": 3177.8, "MP2": 3173.2, "CCSD(T)": 3174.5, "ZBL": 3273.6, "Kr–C": 3271.8, "Molière": 3155.3}, {"distance_Å": 0.25, "r²SCAN": 2056.2, "LDA": 2050.6, "PBE0": 2055.4, "ωB97M-V": 2056.7, "Hartree–Fock": 2061.6, "MP2": 2056.2, "CCSD(T)": 2057.2, "ZBL": 2066.8, "Kr–C": 2084.4, "Molière": 2036.5}, {"distance_Å": 0.3, "r²SCAN": 1416.7, "LDA": 1411.3, "PBE0": 1416.4, "ωB97M-V": 1417.7, "Hartree–Fock": 1423.8, "MP2": 1417.8, "CCSD(T)": 1418.9, "ZBL": 1377.8, "Kr–C": 1404.1, "Molière": 1400.9}, {"distance_Å": 0.35, "r²SCAN": 994.8, "LDA": 990.3, "PBE0": 994.6, "ωB97M-V": 995.5, "Hartree–Fock": 1000.6, "MP2": 995.7, "CCSD(T)": 996.5, "ZBL": 955.9, "Kr–C": 983.7, "Molière": 1008.8}, {"distance_Å": 0.4, "r²SCAN": 708.6, "LDA": 704.7, "PBE0": 708.4, "ωB97M-V": 708.9, "Hartree–Fock": 713.2, "MP2": 708.6, "CCSD(T)": 709.3, "ZBL": 684.2, "Kr–C": 709.7, "Molière": 751.1}, {"distance_Å": 0.45, "r²SCAN": 514.5, "LDA": 510.8, "PBE0": 514.1, "ωB97M-V": 514.5, "Hartree–Fock": 518.4, "MP2": 514.1, "CCSD(T)": 514.7, "ZBL": 502.2, "Kr–C": 524.1, "Molière": 573.4}, {"distance_Å": 0.5, "r²SCAN": 381.4, "LDA": 378.0, "PBE0": 381.1, "ωB97M-V": 381.4, "Hartree–Fock": 385.1, "MP2": 381.0, "CCSD(T)": 381.7, "ZBL": 376.4, "Kr–C": 394.4, "Molière": 446.1}, {"distance_Å": 0.6, "r²SCAN": 222.7, "LDA": 219.5, "PBE0": 222.3, "ωB97M-V": 222.7, "Hartree–Fock": 226.1, "MP2": 222.4, "CCSD(T)": 223.1, "ZBL": 222.2, "Kr–C": 233.8, "Molière": 281.2}, {"distance_Å": 0.7, "r²SCAN": 137.7, "LDA": 134.7, "PBE0": 137.3, "ωB97M-V": 137.7, "Hartree–Fock": 141.0, "MP2": 137.6, "CCSD(T)": 138.3, "ZBL": 138.1, "Kr–C": 145.4, "Molière": 183.9}, {"distance_Å": 0.8, "r²SCAN": 87.04, "LDA": 84.19, "PBE0": 86.59, "ωB97M-V": 86.92, "Hartree–Fock": 90.08, "MP2": 86.9, "CCSD(T)": 87.58, "ZBL": 89.14, "Kr–C": 93.94, "Molière": 123.3}, {"distance_Å": 0.9, "r²SCAN": 54.86, "LDA": 52.22, "PBE0": 54.38, "ωB97M-V": 54.67, "Hartree–Fock": 57.61, "MP2": 54.7, "CCSD(T)": 55.34, "ZBL": 59.27, "Kr–C": 62.49, "Molière": 84.1}, {"distance_Å": 1.0, "r²SCAN": 34.39, "LDA": 31.96, "PBE0": 33.89, "ωB97M-V": 34.15, "Hartree–Fock": 36.89, "MP2": 34.2, "CCSD(T)": 34.8, "ZBL": 40.34, "Kr–C": 42.56, "Molière": 58.15}, {"distance_Å": 1.1, "r²SCAN": 21.6, "LDA": 19.36, "PBE0": 21.13, "ωB97M-V": 21.36, "Hartree–Fock": 23.94, "MP2": 21.41, "CCSD(T)": 21.97, "ZBL": 28.0, "Kr–C": 29.53, "Molière": 40.62}, {"distance_Å": 1.2, "r²SCAN": 13.76, "LDA": 11.7, "PBE0": 13.33, "ωB97M-V": 13.54, "Hartree–Fock": 16.01, "MP2": 13.57, "CCSD(T)": 14.09, "ZBL": 19.76, "Kr–C": 20.8, "Molière": 28.62}, {"distance_Å": 1.3, "r²SCAN": 9.003, "LDA": 7.126, "PBE0": 8.628, "ωB97M-V": 8.847, "Hartree–Fock": 11.16, "MP2": 8.818, "CCSD(T)": 9.302, "ZBL": 14.15, "Kr–C": 14.83, "Molière": 20.31}, {"distance_Å": 1.4, "r²SCAN": 6.082, "LDA": 4.411, "PBE0": 5.778, "ωB97M-V": 6.018, "Hartree–Fock": 8.135, "MP2": 5.903, "CCSD(T)": 6.364, "ZBL": 10.26, "Kr–C": 10.68, "Molière": 14.5}, {"distance_Å": 1.5, "r²SCAN": 4.159, "LDA": 2.711, "PBE0": 3.94, "ωB97M-V": 4.229, "Hartree–Fock": 6.189, "MP2": 4.017, "CCSD(T)": 4.465, "ZBL": 7.538, "Kr–C": 7.747, "Molière": 10.4}, {"distance_Å": 1.6, "r²SCAN": 2.791, "LDA": 1.494, "PBE0": 2.633, "ωB97M-V": 2.983, "Hartree–Fock": 4.399, "MP2": 2.692, "CCSD(T)": 3.135, "ZBL": 5.597, "Kr–C": 5.659, "Molière": 7.495}, {"distance_Å": 1.8, "r²SCAN": 0.877, "LDA": -0.033, "PBE0": 0.888, "ωB97M-V": 1.399, "Hartree–Fock": 2.043, "MP2": 1.044, "CCSD(T)": 1.476, "ZBL": 3.182, "Kr–C": 3.067, "Molière": 3.937}, {"distance_Å": 2.0, "r²SCAN": -0.356, "LDA": -0.975, "PBE0": -0.33, "ωB97M-V": 0.329, "Hartree–Fock": 0.737, "MP2": 0.442, "CCSD(T)": 0.547, "ZBL": 1.875, "Kr–C": 1.688, "Molière": 2.094}, {"distance_Å": 2.2, "r²SCAN": -0.897, "LDA": -1.47, "PBE0": -0.856, "ωB97M-V": -0.155, "Hartree–Fock": 0.088, "MP2": 0.005, "CCSD(T)": -0.035, "ZBL": 1.14, "Kr–C": 0.941, "Molière": 1.125}], "closest_approach": {"about": "The turning point of a head-on collision with that energy in the centre-of-mass frame, by interpolating each method's energies.", "values": [{"energy_eV": 1, "distance_Å": {"r²SCAN": 1.784, "LDA": 1.653, "PBE0": 1.785, "ωB97M-V": 1.862, "Hartree–Fock": 1.95, "MP2": 1.81, "CCSD(T)": 1.894, "ZBL": 2.255, "Kr–C": 2.179, "Molière": 2.238}, "formulas'_errors_in_%_of_r²SCAN's_distance": {"ZBL": 26.4, "Kr–C": 22.1, "Molière": 25.4}, "of_the_methods_but_Hartree–Fock": {"spread_in_%_of_r²SCAN's_distance": 13.5, "against_ZBL": "all stop the atoms closer together"}}, {"energy_eV": 3, "distance_Å": {"r²SCAN": 1.583, "LDA": 1.48, "PBE0": 1.569, "ωB97M-V": 1.598, "Hartree–Fock": 1.705, "MP2": 1.574, "CCSD(T)": 1.612, "ZBL": 1.822, "Kr–C": 1.807, "Molière": 1.886}, "formulas'_errors_in_%_of_r²SCAN's_distance": {"ZBL": 15.1, "Kr–C": 14.2, "Molière": 19.1}, "of_the_methods_but_Hartree–Fock": {"spread_in_%_of_r²SCAN's_distance": 8.3, "against_ZBL": "all stop the atoms closer together"}}, {"energy_eV": 10, "distance_Å": {"r²SCAN": 1.274, "LDA": 1.231, "PBE0": 1.265, "ωB97M-V": 1.27, "Hartree–Fock": 1.333, "MP2": 1.27, "CCSD(T)": 1.282, "ZBL": 1.408, "Kr–C": 1.42, "Molière": 1.512}, "formulas'_errors_in_%_of_r²SCAN's_distance": {"ZBL": 10.5, "Kr–C": 11.4, "Molière": 18.6}, "of_the_methods_but_Hartree–Fock": {"spread_in_%_of_r²SCAN's_distance": 4.0, "against_ZBL": "all stop the atoms closer together"}}, {"energy_eV": 30, "distance_Å": {"r²SCAN": 1.029, "LDA": 1.013, "PBE0": 1.026, "ωB97M-V": 1.028, "Hartree–Fock": 1.047, "MP2": 1.028, "CCSD(T)": 1.032, "ZBL": 1.081, "Kr–C": 1.096, "Molière": 1.186}, "formulas'_errors_in_%_of_r²SCAN's_distance": {"ZBL": 5.0, "Kr–C": 6.4, "Molière": 15.3}, "of_the_methods_but_Hartree–Fock": {"spread_in_%_of_r²SCAN's_distance": 1.9, "against_ZBL": "all stop the atoms closer together"}}, {"energy_eV": 100, "distance_Å": {"r²SCAN": 0.77, "LDA": 0.763, "PBE0": 0.769, "ωB97M-V": 0.769, "Hartree–Fock": 0.777, "MP2": 0.769, "CCSD(T)": 0.771, "ZBL": 0.773, "Kr–C": 0.785, "Molière": 0.854}, "formulas'_errors_in_%_of_r²SCAN's_distance": {"ZBL": 0.4, "Kr–C": 2.0, "Molière": 11.0}, "of_the_methods_but_Hartree–Fock": {"spread_in_%_of_r²SCAN's_distance": 1.0, "against_ZBL": "all stop the atoms closer together"}}, {"energy_eV": 300, "distance_Å": {"r²SCAN": 0.543, "LDA": 0.541, "PBE0": 0.543, "ωB97M-V": 0.543, "Hartree–Fock": 0.545, "MP2": 0.543, "CCSD(T)": 0.543, "ZBL": 0.542, "Kr–C": 0.551, "Molière": 0.585}, "formulas'_errors_in_%_of_r²SCAN's_distance": {"ZBL": -0.2, "Kr–C": 1.5, "Molière": 7.8}, "of_the_methods_but_Hartree–Fock": {"spread_in_%_of_r²SCAN's_distance": 0.4, "against_ZBL": "they disagree on the sign"}}, {"energy_eV": 1000, "distance_Å": {"r²SCAN": 0.3493, "LDA": 0.3486, "PBE0": 0.3492, "ωB97M-V": 0.3494, "Hartree–Fock": 0.3501, "MP2": 0.3494, "CCSD(T)": 0.3495, "ZBL": 0.3436, "Kr–C": 0.3476, "Molière": 0.3514}, "formulas'_errors_in_%_of_r²SCAN's_distance": {"ZBL": -1.6, "Kr–C": -0.5, "Molière": 0.6}, "of_the_methods_but_Hartree–Fock": {"spread_in_%_of_r²SCAN's_distance": 0.3, "against_ZBL": "all stop the atoms farther apart"}}, {"energy_eV": 3000, "distance_Å": {"r²SCAN": 0.206, "LDA": 0.2058, "PBE0": 0.2059, "ωB97M-V": 0.206, "Hartree–Fock": 0.2061, "MP2": 0.2059, "CCSD(T)": 0.206, "ZBL": 0.209, "Kr–C": 0.209, "Molière": 0.2053}, "formulas'_errors_in_%_of_r²SCAN's_distance": {"ZBL": 1.4, "Kr–C": 1.5, "Molière": -0.3}, "of_the_methods_but_Hartree–Fock": {"spread_in_%_of_r²SCAN's_distance": 0.1, "against_ZBL": "all stop the atoms closer together"}}]}, "momentum_transfer_cross_section": {"about": "The classical scattering integral of 1 − cos θ over the impact area, at that energy in the centre-of-mass frame, by our own quadrature. A calculated curve counts only where it's positive, so the pair's attraction is left out. The nuclear stopping is the energy that the moving atom loses to one at rest, integrated over the impact area, and so is that area times half its loss in a head-on collision. It's for the elements' mean masses, and leaves out electronic stopping.", "values": [{"energy_eV": 100, "area_Å²": {"r²SCAN": 2.27, "LDA": 2.22, "PBE0": 2.26, "ωB97M-V": 2.26, "Hartree–Fock": 2.31, "MP2": 2.26, "CCSD(T)": 2.27, "ZBL": 2.34, "Kr–C": 2.41, "Molière": 2.86}, "formulas'_errors_in_%_of_r²SCAN's_area": {"ZBL": 3.2, "Kr–C": 6.5, "Molière": 26.4}, "nuclear_stopping": {"Be on Zr": {"energy_in_the_laboratory_eV": 110, "eV_Å²": {"r²SCAN": 40.7, "ZBL": 42.0}}, "Zr on Be": {"energy_in_the_laboratory_eV": 1112, "eV_Å²": {"r²SCAN": 412.0, "ZBL": 425.0}}}}, {"energy_eV": 300, "area_Å²": {"r²SCAN": 1.21, "LDA": 1.2, "PBE0": 1.2, "ωB97M-V": 1.21, "Hartree–Fock": 1.22, "MP2": 1.2, "CCSD(T)": 1.21, "ZBL": 1.2, "Kr–C": 1.24, "Molière": 1.44}, "formulas'_errors_in_%_of_r²SCAN's_area": {"ZBL": -0.6, "Kr–C": 2.9, "Molière": 19.6}, "nuclear_stopping": {"Be on Zr": {"energy_in_the_laboratory_eV": 330, "eV_Å²": {"r²SCAN": 65.0, "ZBL": 64.7}}, "Zr on Be": {"energy_in_the_laboratory_eV": 3337, "eV_Å²": {"r²SCAN": 658.0, "ZBL": 655.0}}}}, {"energy_eV": 1000, "area_Å²": {"r²SCAN": 0.526, "LDA": 0.524, "PBE0": 0.526, "ωB97M-V": 0.526, "Hartree–Fock": 0.528, "MP2": 0.526, "CCSD(T)": 0.526, "ZBL": 0.513, "Kr–C": 0.529, "Molière": 0.568}, "formulas'_errors_in_%_of_r²SCAN's_area": {"ZBL": -2.4, "Kr–C": 0.6, "Molière": 7.9}, "nuclear_stopping": {"Be on Zr": {"energy_in_the_laboratory_eV": 1099, "eV_Å²": {"r²SCAN": 94.6, "ZBL": 92.3}}, "Zr on Be": {"energy_in_the_laboratory_eV": 11122, "eV_Å²": {"r²SCAN": 957.0, "ZBL": 934.0}}}}, {"energy_eV": 3000, "area_Å²": {"r²SCAN": 0.208, "LDA": 0.208, "PBE0": 0.208, "ωB97M-V": 0.208, "Hartree–Fock": 0.209, "MP2": 0.208, "CCSD(T)": 0.208, "ZBL": 0.207, "Kr–C": 0.209, "Molière": 0.208}, "formulas'_errors_in_%_of_r²SCAN's_area": {"ZBL": -0.8, "Kr–C": 0.6, "Molière": 0.1}, "nuclear_stopping": {"Be on Zr": {"energy_in_the_laboratory_eV": 3296, "eV_Å²": {"r²SCAN": 112.0, "ZBL": 111.0}}, "Zr on Be": {"energy_in_the_laboratory_eV": 33367, "eV_Å²": {"r²SCAN": 1140.0, "ZBL": 1130.0}}}}]}, "electronic_states": {"about": "In r²SCAN. The screening is the energy as a share of the bare nuclei's repulsion. The spin is the excess of electrons with one spin over those with the other, or 2S. Where S² is well over S(S + 1), the determinant mixes several spin states, and its spin needn't be the true ground state's. Other methods' spins are given where their lowest configuration's differs. A dipole is positive if the second atom's end is. The next configuration's energy is over the lowest's, and is given only where one that was run lies within 1 eV. It has to differ in its numbers of σ, π, δ or φ electrons, or of doubly filled orbitals.", "values": [{"distance_Å": 0.1, "screening": 0.476, "electrons": "19 σ, 19 π, 6 δ", "spin": 4, "S²": 6.0, "highest_filled_level_eV": -4.25, "dipole_D": 0.67, "spin_in_other_methods": {"LDA": 2, "ωB97M-V": 2, "MP2": 2}, "next_configuration_eV": 0.15, "starts_tried": 18}, {"distance_Å": 0.125, "screening": 0.41, "electrons": "19 σ, 20 π, 5 δ", "spin": 2, "S²": 2.0, "highest_filled_level_eV": -3.85, "dipole_D": -0.6, "spin_in_other_methods": {"Hartree–Fock": 4}, "next_configuration_eV": 0.0, "starts_tried": 22}, {"distance_Å": 0.15, "screening": 0.356, "electrons": "19 σ, 20 π, 5 δ", "spin": 2, "S²": 2.0, "highest_filled_level_eV": -3.83, "dipole_D": -0.71, "spin_in_other_methods": {"Hartree–Fock": 4}, "next_configuration_eV": 0.04, "starts_tried": 21}, {"distance_Å": 0.2, "screening": 0.276, "electrons": "18 σ, 20 π, 6 δ", "spin": 0, "S²": 1.0, "highest_filled_level_eV": -3.12, "dipole_D": -2.09, "spin_in_other_methods": {"LDA": 2, "PBE0": 2, "ωB97M-V": 2, "Hartree–Fock": 4, "MP2": 2, "CCSD(T)": 2}, "next_configuration_eV": 0.13, "starts_tried": 20}, {"distance_Å": 0.25, "screening": 0.223, "electrons": "19 σ, 20 π, 5 δ", "spin": 2, "S²": 2.0, "highest_filled_level_eV": -4.19, "dipole_D": 0.39, "spin_in_other_methods": {"Hartree–Fock": 4}, "next_configuration_eV": 0.06, "starts_tried": 22}, {"distance_Å": 0.3, "screening": 0.184, "electrons": "19 σ, 20 π, 5 δ", "spin": 2, "S²": 2.0, "highest_filled_level_eV": -4.09, "dipole_D": 0.34, "next_configuration_eV": 0.83, "starts_tried": 19}, {"distance_Å": 0.35, "screening": 0.151, "electrons": "19 σ, 20 π, 5 δ", "spin": 2, "S²": 2.0, "highest_filled_level_eV": -3.61, "dipole_D": 0.21, "next_configuration_eV": 0.83, "starts_tried": 18}, {"distance_Å": 0.4, "screening": 0.123, "electrons": "19 σ, 20 π, 5 δ", "spin": 2, "S²": 2.0, "highest_filled_level_eV": -3.06, "dipole_D": 0.22, "spin_in_other_methods": {"LDA": 0, "PBE0": 0, "ωB97M-V": 0, "MP2": 0, "CCSD(T)": 0}, "next_configuration_eV": 0.2, "starts_tried": 17}, {"distance_Å": 0.45, "screening": 0.1, "electrons": "20 σ, 20 π, 4 δ", "spin": 0, "S²": 0.0, "highest_filled_level_eV": -4.18, "dipole_D": 1.13, "next_configuration_eV": 0.37, "starts_tried": 12}, {"distance_Å": 0.5, "screening": 0.0828, "electrons": "20 σ, 20 π, 4 δ", "spin": 0, "S²": 0.0, "highest_filled_level_eV": -4.27, "dipole_D": 1.47, "next_configuration_eV": 0.93, "starts_tried": 12}, {"distance_Å": 0.6, "screening": 0.058, "electrons": "20 σ, 20 π, 4 δ", "spin": 0, "S²": 0.0, "highest_filled_level_eV": -4.63, "dipole_D": 2.24, "starts_tried": 10}, {"distance_Å": 0.7, "screening": 0.0418, "electrons": "20 σ, 20 π, 4 δ", "spin": 0, "S²": 0.0, "highest_filled_level_eV": -4.94, "dipole_D": 2.99, "starts_tried": 9}, {"distance_Å": 0.8, "screening": 0.0302, "electrons": "20 σ, 20 π, 4 δ", "spin": 0, "S²": 0.0, "highest_filled_level_eV": -4.99, "dipole_D": 3.58, "starts_tried": 10}, {"distance_Å": 0.9, "screening": 0.0214, "electrons": "20 σ, 20 π, 4 δ", "spin": 0, "S²": 0.0, "highest_filled_level_eV": -4.89, "dipole_D": 3.98, "starts_tried": 10}, {"distance_Å": 1.0, "screening": 0.0149, "electrons": "20 σ, 20 π, 4 δ", "spin": 0, "S²": 0.0, "highest_filled_level_eV": -4.78, "dipole_D": 4.23, "starts_tried": 14}, {"distance_Å": 1.1, "screening": 0.0103, "electrons": "20 σ, 20 π, 4 δ", "spin": 0, "S²": 0.0, "highest_filled_level_eV": -4.69, "dipole_D": 4.34, "starts_tried": 14}, {"distance_Å": 1.2, "screening": 0.00717, "electrons": "20 σ, 20 π, 4 δ", "spin": 0, "S²": 0.0, "highest_filled_level_eV": -4.64, "dipole_D": 4.31, "starts_tried": 14}, {"distance_Å": 1.3, "screening": 0.00508, "electrons": "20 σ, 20 π, 4 δ", "spin": 0, "S²": 0.0, "highest_filled_level_eV": -4.64, "dipole_D": 4.14, "starts_tried": 15}, {"distance_Å": 1.4, "screening": 0.0037, "electrons": "20 σ, 20 π, 4 δ", "spin": 0, "S²": 0.0, "highest_filled_level_eV": -4.68, "dipole_D": 3.83, "starts_tried": 16}, {"distance_Å": 1.5, "screening": 0.00271, "electrons": "20 σ, 20 π, 4 δ", "spin": 0, "S²": 0.0, "highest_filled_level_eV": -4.72, "dipole_D": 3.51, "next_configuration_eV": 0.58, "starts_tried": 17}, {"distance_Å": 1.6, "screening": 0.00194, "electrons": "20 σ, 20 π, 4 δ", "spin": 0, "S²": 0.0, "highest_filled_level_eV": -4.41, "dipole_D": 3.4, "spin_in_other_methods": {"Hartree–Fock": 6}, "next_configuration_eV": 0.27, "starts_tried": 21}, {"distance_Å": 1.8, "screening": 0.000685, "electrons": "21 σ, 18 π, 5 δ", "spin": 4, "S²": 6.27, "highest_filled_level_eV": -3.54, "dipole_D": 4.04, "spin_in_other_methods": {"LDA": 2, "ωB97M-V": 2, "MP2": 0, "CCSD(T)": 0}, "next_configuration_eV": 0.17, "starts_tried": 19}, {"distance_Å": 2.0, "screening": -0.000309, "electrons": "21 σ, 18 π, 5 δ", "spin": 4, "S²": 6.28, "highest_filled_level_eV": -3.51, "dipole_D": 3.26, "spin_in_other_methods": {"MP2": 2}, "next_configuration_eV": 0.39, "starts_tried": 28}, {"distance_Å": 2.2, "screening": -0.000856, "electrons": "21 σ, 18 π, 5 δ", "spin": 4, "S²": 6.24, "highest_filled_level_eV": -3.58, "dipole_D": 2.17, "next_configuration_eV": 0.41, "starts_tried": 24}]}, "convergence_with_the_basis": [{"distance_Å": 0.2, "r²SCAN_eV": {"double_zeta": 3186.4, "triple_zeta": 3174.0, "quadruple_zeta": 3173.0}, "triple_over_quadruple_in_%": 0.0}, {"distance_Å": 0.5, "r²SCAN_eV": {"double_zeta": 382.3, "triple_zeta": 381.4, "quadruple_zeta": 381.3}, "triple_over_quadruple_in_%": 0.0}, {"distance_Å": 1.0, "r²SCAN_eV": {"double_zeta": 34.58, "triple_zeta": 34.39, "quadruple_zeta": 34.34}, "triple_over_quadruple_in_%": 0.1}, {"distance_Å": 1.6, "r²SCAN_eV": {"double_zeta": 2.768, "triple_zeta": 2.791, "quadruple_zeta": 2.792}, "triple_over_quadruple_in_%": 0.0}], "against_VASP": {"about": "How close VASP's PAW files can come. These are other runs than those above: r²SCAN without spin and with Fermi smearing of 0.3 eV, for the pair and its atoms, so that both codes treat spin and occupations alike. The values are free energies. VASP had its PBE-made files, a cubic box of 11 Å and the stated cutoff. Its error is against PySCF with all electrons, and includes those of its frozen cores, its overlapping spheres, its cutoff and its box, and that of PySCF's basis. The box's reached 3.5% in tests with Cs, at 3 eV. VASP's error is given as a percentage only where the all-electron repulsion is over 3 eV. A null is a run that didn't converge or finish, as VASP's may not where its spheres overlap far.", "values": [{"distance_Å": 0.6, "all_electrons_eV": 222.0, "VASP_eV": {"Be and Zr_sv at 400 eV": 161.6, "Be_sv and Zr_sv at 400 eV": 201.8, "Be_sv_GW and Zr_sv_GW at 900 eV": 247.3}, "error_in_%": {"Be and Zr_sv at 400 eV": -27.2, "Be_sv and Zr_sv at 400 eV": -9.1, "Be_sv_GW and Zr_sv_GW at 900 eV": 11.4}}, {"distance_Å": 0.7, "all_electrons_eV": 137.1, "VASP_eV": {"Be and Zr_sv at 400 eV": 107.2, "Be_sv and Zr_sv at 400 eV": 124.8, "Be_sv_GW and Zr_sv_GW at 900 eV": 147.7}, "error_in_%": {"Be and Zr_sv at 400 eV": -21.8, "Be_sv and Zr_sv at 400 eV": -9.0, "Be_sv_GW and Zr_sv_GW at 900 eV": 7.8}}, {"distance_Å": 0.8, "all_electrons_eV": 86.37, "VASP_eV": {"Be and Zr_sv at 400 eV": 72.59, "Be_sv and Zr_sv at 400 eV": 79.7, "Be_sv_GW and Zr_sv_GW at 900 eV": 89.96}, "error_in_%": {"Be and Zr_sv at 400 eV": -16.0, "Be_sv and Zr_sv at 400 eV": -7.7, "Be_sv_GW and Zr_sv_GW at 900 eV": 4.2}}, {"distance_Å": 0.9, "all_electrons_eV": 54.19, "VASP_eV": {"Be and Zr_sv at 400 eV": 48.38, "Be_sv and Zr_sv at 400 eV": 49.45, "Be_sv_GW and Zr_sv_GW at 900 eV": 55.41}, "error_in_%": {"Be and Zr_sv at 400 eV": -10.7, "Be_sv and Zr_sv at 400 eV": -8.8, "Be_sv_GW and Zr_sv_GW at 900 eV": 2.2}}, {"distance_Å": 1.0, "all_electrons_eV": 33.71, "VASP_eV": {"Be and Zr_sv at 400 eV": 31.38, "Be_sv and Zr_sv at 400 eV": 29.83, "Be_sv_GW and Zr_sv_GW at 900 eV": 34.18}, "error_in_%": {"Be and Zr_sv at 400 eV": -6.9, "Be_sv and Zr_sv at 400 eV": -11.5, "Be_sv_GW and Zr_sv_GW at 900 eV": 1.4}}, {"distance_Å": 1.1, "all_electrons_eV": 20.91, "VASP_eV": {"Be and Zr_sv at 400 eV": 19.99, "Be_sv and Zr_sv at 400 eV": 18.51, "Be_sv_GW and Zr_sv_GW at 900 eV": 21.14}, "error_in_%": {"Be and Zr_sv at 400 eV": -4.4, "Be_sv and Zr_sv at 400 eV": -11.5, "Be_sv_GW and Zr_sv_GW at 900 eV": 1.1}}, {"distance_Å": 1.2, "all_electrons_eV": 13.06, "VASP_eV": {"Be and Zr_sv at 400 eV": 12.67, "Be_sv and Zr_sv at 400 eV": 12.18, "Be_sv_GW and Zr_sv_GW at 900 eV": 13.23}, "error_in_%": {"Be and Zr_sv at 400 eV": -3.0, "Be_sv and Zr_sv at 400 eV": -6.7, "Be_sv_GW and Zr_sv_GW at 900 eV": 1.3}}, {"distance_Å": 1.3, "all_electrons_eV": 8.29, "VASP_eV": {"Be and Zr_sv at 400 eV": 8.102, "Be_sv and Zr_sv at 400 eV": 8.332, "Be_sv_GW and Zr_sv_GW at 900 eV": 8.43}, "error_in_%": {"Be and Zr_sv at 400 eV": -2.3, "Be_sv and Zr_sv at 400 eV": 0.5, "Be_sv_GW and Zr_sv_GW at 900 eV": 1.7}}, {"distance_Å": 1.4, "all_electrons_eV": 5.349, "VASP_eV": {"Be and Zr_sv at 400 eV": 5.247, "Be_sv and Zr_sv at 400 eV": 5.661, "Be_sv_GW and Zr_sv_GW at 900 eV": 5.441}, "error_in_%": {"Be and Zr_sv at 400 eV": -1.9, "Be_sv and Zr_sv at 400 eV": 5.8, "Be_sv_GW and Zr_sv_GW at 900 eV": 1.7}}, {"distance_Å": 1.5, "all_electrons_eV": 3.404, "VASP_eV": {"Be and Zr_sv at 400 eV": 3.36, "Be_sv and Zr_sv at 400 eV": 3.654, "Be_sv_GW and Zr_sv_GW at 900 eV": 3.458}, "error_in_%": {"Be and Zr_sv at 400 eV": -1.3, "Be_sv and Zr_sv at 400 eV": 7.4, "Be_sv_GW and Zr_sv_GW at 900 eV": 1.6}}, {"distance_Å": 1.6, "all_electrons_eV": 1.996, "VASP_eV": {"Be and Zr_sv at 400 eV": 1.996, "Be_sv and Zr_sv at 400 eV": 2.136, "Be_sv_GW and Zr_sv_GW at 900 eV": 2.03}}, {"distance_Å": 1.8, "all_electrons_eV": 0.178, "VASP_eV": {"Be and Zr_sv at 400 eV": 0.205, "Be_sv and Zr_sv at 400 eV": 0.218, "Be_sv_GW and Zr_sv_GW at 900 eV": 0.201}}]}, "run_times": ["a free atom's levels in PySCF, in r²SCAN and then Hartree–Fock, to choose its frozen core, 2 runs (1 atoms): 2 to 7 s each on 16 vCPUs (AMD EPYC).", "all-electron runs of a free atom in PySCF: a search of its configurations in r²SCAN, and then LDA, PBE0, ωB97M-V, Hartree–Fock, MP2 and CCSD(T), 2 runs (1 atoms): 8 to 285 s each on 16 vCPUs (AMD EPYC).", "all-electron runs of the pair at each distance in PySCF: a search of its configurations in r²SCAN, and then LDA, PBE0, ωB97M-V, Hartree–Fock, MP2 and CCSD(T) (2 atoms): 5,382 s on 16 vCPUs (AMD EPYC).", "a search of the pair's configurations, in all-electron Hartree–Fock in PySCF (2 atoms): 956 s on 16 vCPUs (AMD EPYC).", "all-electron runs of a free atom in PySCF, from each high-spin filling of its s and d orbitals: r²SCAN, LDA, PBE0, ωB97M-V, Hartree–Fock, MP2 and CCSD(T) (1 atoms): 600 s on 16 vCPUs (AMD EPYC).", "all-electron r²SCAN single points without spin in PySCF, of the pair and its atoms (2 atoms): 50 s on 16 vCPUs (AMD EPYC)."]}